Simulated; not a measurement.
{"formula": "LiSr2Fe2N3", "space_group": "C2/c", "property": "lattice thermal conductivity", "of": {"temperature_K": 600}, "method": {"name": "the phonons' Boltzmann equation with three-phonon, four-phonon and isotope scattering but none by spins, and wave-like tunnelling between branches, on forces from r²SCAN", "program": "The DFT code, phono3py 4.13 and FourPhonon 1.3, with our own scripts for the force constants", "known_error": "In our test of r²SCAN near 300 K on 44 crystals that are bonded in three dimensions, it lay typically 13% above single crystals' measured values and 50% above polycrystals', and one in ten was off by a factor of 2. None of those was a metal or a magnet, or held hydrogen."}, "notes": ["The crystal is taken as perfectly ordered, and any mixing of its elements on one kind of site, as in a solid solution, would usually lower the conductivity, and greatly if their masses differ widely.", "The conductivity is a mean over directions, for the perfect lattice as it is at 0 K, whether or not that survives to this temperature.", "The force constants were fitted to the forces in 86 randomly displaced supercells, with Born charges found by perturbation theory with PBEsol+U, on the crystal as relaxed in that, with a U of 3.5 eV on Fe.", "The forces are those of the antiferromagnetic state that was calculated, at 0 K. Heat that the spins carry is left out, and so is their scattering of phonons. That scattering would lower the lattice's part, above all where the spins are disordered. In our test at 300 K, MnF₂, MnO and MnTe, and NiO and Fe₂O₃ with a U, came out at 0.7 to 1.4 times their measured conductivities, but Cr₂O₃ at 3.4 times.", "The strongest bonds set the cubic forces' share, which says little of a loosely held atom.", "The carriers' medians are weighted by the heat that each mode carries, and that of the free path needn't be the product of the other two. These medians follow whichever modes still carry the heat, so more scattering can raise them.", "Branches are counted from the lowest at each wavevector.", "The phonons' mesh has 490 wavevectors, and a listed mode's share of the heat is that of all its equivalent wavevectors together. The modes nearest Γ also stand for the longer waves that the mesh misses, so their shares, and those of the lowest frequencies, depend on the mesh.", "Tunnelling between branches is in the conductivity, and is left out of the shares of the heat and of the medians.", "The heat capacity and the diffusivity too are the vibrations' alone.", "Wavevectors q are in the reciprocal axes of the conventional cell. After ≡ comes the shortest equivalent one.", "The remaining notes are on the crystal's structure and ground state.", "r²SCAN can choose the wrong magnetic order, or give one to a crystal that really has none."], "caution": "The crystal's structure or ground state is in some doubt; see the notes after the results.", "values": {"conductivity_W_per_m_K": 2.7, "conductivity_by_axis_W_per_m_K": {"a": 2.9, "b": 2.6, "c": 2.5}, "principal_conductivities_W_per_m_K": [2.2, 2.6, 3.1], "isotopically_pure_conductivity_W_per_m_K": 2.7, "conductivity_in_100_nm_grains_W_per_m_K": 2.2, "conductivity_by_axis_within_one_100_nm_grain_W_per_m_K": {"a": 2.5, "b": 2.0, "c": 2.2}, "frequency_below_which_heat_is_carried_in_100_nm_grains_cm-1": {"50%": 74, "90%": 175}, "percent_of_heat_by_the_lowest_three_branches_in_100_nm_grains": 69, "lattice_thermal_diffusivity_mm2_per_s": 1.0, "isochoric_heat_capacity_MJ_per_m3_K": 2.55, "heat_carriers": {"median_free_path_nm": 13, "median_speed_km_per_s": 2.9, "median_lifetime_ps": 4.2, "percent_of_heat_capacity_that_carries_half_the_heat": 1.2}, "frequency_below_which_heat_is_carried_cm-1": {"50%": 68, "90%": 163}, "percent_of_heat_by_frequency_cm-1": {"0 to 20": 2, "20 to 40": 20, "40 to 60": 20, "60 to 80": 21, "80 to 100": 12, "100 to 120": 6, "120 to 140": 4, "140 to 160": 4, "160 to 180": 3, "180 to 200": 3, "over 200": 5}, "percent_of_heat_by_branch": {"1": 27, "2": 21, "3": 25, "4": 4, "5": 2, "6": 1, "7 to 48": 20}, "modes_that_carry_the_most_heat": [{"branch": 3, "at": "q = (0, 1/5, 0)", "equivalent_wavevectors": 2, "frequency_cm-1": 36, "speed_km_per_s": 6.1, "lifetime_ps": 23, "percent_of_heat": 3.7}, {"branch": 3, "at": "q = (0, 1/5, 1/7)", "equivalent_wavevectors": 4, "frequency_cm-1": 49, "speed_km_per_s": 5.2, "lifetime_ps": 7.2, "percent_of_heat": 1.9}, {"branch": 1, "at": "q = (0, 1/5, 0)", "equivalent_wavevectors": 2, "frequency_cm-1": 15, "speed_km_per_s": 2.6, "lifetime_ps": 65, "percent_of_heat": 1.9}, {"branch": 3, "at": "q = (1/7, 1/5, 0)", "equivalent_wavevectors": 4, "frequency_cm-1": 51, "speed_km_per_s": 5.3, "lifetime_ps": 7.0, "percent_of_heat": 1.9}, {"branch": 1, "at": "q = (1/7, 1/5, 0)", "equivalent_wavevectors": 4, "frequency_cm-1": 29, "speed_km_per_s": 3.3, "lifetime_ps": 15, "percent_of_heat": 1.6}, {"branch": 3, "at": "q = (1/7, 0, 0)", "equivalent_wavevectors": 2, "frequency_cm-1": 37, "speed_km_per_s": 5.2, "lifetime_ps": 9.6, "percent_of_heat": 1.5}, {"branch": 3, "at": "q = (0, 0, 1/7)", "equivalent_wavevectors": 2, "frequency_cm-1": 36, "speed_km_per_s": 4.9, "lifetime_ps": 10, "percent_of_heat": 1.5}, {"branch": 2, "at": "q = (1/7, 1/5, 0)", "equivalent_wavevectors": 4, "frequency_cm-1": 32, "speed_km_per_s": 3.5, "lifetime_ps": 10, "percent_of_heat": 1.2}], "heat_capacity_weighted_anharmonic_linewidth_percent_of_frequency": 3.9, "cubic_forces_at_classical_thermal_displacements_percent_of_harmonic": 27, "four_phonon_percent_of_heat_carrying_phonons_scattering": 9, "tunnelling_percent_of_conductivity": 12}, "structure": {"cell": {"a": 6.56, "b": 11.387, "c": 6.558, "beta": 93.45}, "sites": [["Li", "4e", 0, 0.1855, 0.25], ["Sr", "8f", 0.2452, 0.0664, 0.901], ["Fe", "8f", 0.1305, 0.2956, 0.6076], ["N", "4e", 0, 0.5878, 0.25], ["N", "8f", 0.1375, 0.1389, 0.5152]], "relaxed_in": "r²SCAN", "starting_structure": "a calculated one from the Materials Project"}, "ground_state": {"method": "r²SCAN", "program": "dft", "energy_above_hull_meV_per_atom": 0, "magnetic_order": "antiferromagnetic"}, "notes_on_the_results": {"notes": ["The direction of the lowest principal value lies 32° from the normal to a and b.", "The conductivity would be 10% higher without four-phonon scattering, and unchanged in the relaxation-time approximation.", "Our own correction for the longest sound waves, which phono3py's mesh samples poorly, gives 10% of the conductivity.", "The grains' walls are taken to scatter every phonon. The conductivity in grains includes 0.33 W/(m K) of tunnelling, which was calculated again with the walls' scattering added to the modes' widths. The values by axis within one grain include tunnelling.", "Tunnelling isn't calculated again for the mean values without four-phonon scattering and with one isotope of each element, but is held at 0.33 W/(m K).", "By the fitted force constants, the lowest optical mode at Γ is 109 cm⁻¹, moving the atoms mostly along c, with 98% of its kinetic energy on Sr; and the lowest mode of the waves that double the cell, at the zone-boundary point q = (1, 0, 0) ≡ (0, 1, 0), is 62 cm⁻¹, with 78% of its kinetic energy on Sr and 12% on N. A mode can be low because its atoms are heavy, so these shares needn't show which atom is held most loosely.", "A separate calculation of its harmonic spectrum, by frozen waves, found no imaginary mode at its own wavevectors.", "The remaining notes are on the crystal's structure and ground state.", "Without a U, the gap in r²SCAN of a compound with moments on an open d shell can be several times too narrow."]}, "run_times": {"this_property": ["Drawing of randomly displaced supercells: 2 s on 4 vCPUs (AMD EPYC).", "r²SCAN single point, 90 runs (spin-polarised): from 15 s (48 atoms, 2×2×2 k-mesh) to 88 s (80 atoms, 18 k-points) on 16 vCPUs, summing to 51 min.", "PBEsol+U single point, 4 runs (16 atoms, spin-polarised): from 12 s (3×3×3 k-mesh, light settings) to 21 s (36 k-points) on 4 vCPUs (AMD EPYC), summing to 65 s.", "PBEsol+U single point, 2 runs (16 atoms, spin-polarised): 23 s (180 k-points) and 24 s (192 k-points) on 16 vCPUs (AMD EPYC).", "PBEsol+U search for the lowest filling of the orbitals, 2 runs (16 atoms, 12 k-points, spin-polarised, light settings): 11 s each on 4 vCPUs (AMD EPYC).", "PBEsol+U relaxation (16 atoms, 90 k-points, spin-polarised, 6 steps): 25 s on 16 vCPUs (AMD EPYC).", "PBEsol+U single point with band energies, 4 runs (16 atoms, 180 k-points, spin-polarised): from 21 s (bands at 17 k-points) to 48 s (bands at 151 k-points) on 16 vCPUs (AMD EPYC), summing to 1.9 min.", "PBEsol+U DFPT permittivity and Born charges with their ground state (16 atoms, 96 k-points, further k-points of its own for the field's response, spin-polarised): 96 s on 16 vCPUs (AMD EPYC).", "phono3py and FourPhonon, phonon Boltzmann transport with three-phonon scattering and randomly sampled four-phonon processes, after a fit of force constants to given forces (16 atoms, 490 three-phonon q-points): 9.1 min on 16 vCPUs (AMD EPYC).", "Together these used 17 vCPU-hours."]}}